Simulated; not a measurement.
{"formula": "Rb3Bi3SnS8", "space_group": "R-3m", "property": "orbital make-up of the electronic states", "method": {"name": "r²SCAN+rVV10, with Löwdin's projections of the states", "program": "our DFT code", "known_error": "In our tests on 61 crystals, our DFT code and VASP agreed within 0.05 eV on a centre and 1 point on a share nine times in ten, but another choice of orbitals often changes a share by 10 to 60% of itself, and typically moves a centre by 0.1 eV, or by 0.3 for an early metal's d and 0.7 for a metal's p."}, "notes": ["Our DFT code projects the states on free atoms' orbitals, made orthogonal by Löwdin's method, and our own script averages over energy, so counts and shares are approximate.", "A shell's centre is the mean energy of the middle 80% of its filled states, over all its element's atoms, and its marks are the means around their 10% and 90% points. Its count includes its share of the bonds, so a formally empty shell has one too.", "Energies are from the valence-band top, and states are counted down to −17 eV. A shell may have gaps between its marks, so its centre is a mean and needn't be a level. Weight in a distant band can pull a mark far out, and the centre too.", "The shares of the highest filled and the lowest empty state are means over any states that are degenerate with them. Those within 0.3 eV can differ, since a flatter band nearby can outweigh that state.", "The rest of the states lies in shells that aren't named, such as most elements' outer s, or in no orbital, as between the atoms. Most metals' empty p shells aren't projected on, so their neighbours' counts and shares take in part of that weight.", "These states are calculated without spin–orbit coupling, which would split Bi 6p, Rb 4p and Sn 5p."], "caution": "The crystal's structure or ground state is in some doubt; see the notes after the results.", "values": {"filled_shells": {"Rb 4p": {"electrons_per_atom": 6.0, "centre_eV": -10.5, "lower_mark_eV": -10.8, "upper_mark_eV": -10.3}, "Bi 6s": {"electrons_per_atom": 2.0, "centre_eV": -9.52, "lower_mark_eV": -13.2, "upper_mark_eV": -2.2}, "Bi 6p": {"electrons_per_atom": 2.1, "centre_eV": null, "lower_mark_eV": null, "upper_mark_eV": -2.0}, "Sn 5s": {"electrons_per_atom": 1.2, "centre_eV": -7.59, "lower_mark_eV": -13.3, "upper_mark_eV": -6.2}, "Sn 5p": {"electrons_per_atom": 2.0, "centre_eV": null, "lower_mark_eV": null, "upper_mark_eV": -2.4}, "S 3p": {"electrons_per_atom": 4.8, "centre_eV": -1.86, "lower_mark_eV": -4.4, "upper_mark_eV": -0.5}}, "shares_within_0.3_eV_of_the_valence_band_top_percent": {"S 3p": 84, "Bi 6s": 13, "Bi 6p": 1, "the rest": 3}, "shares_within_0.3_eV_of_the_conduction_band_bottom_percent": {"S 3p": 46, "Sn 5s": 30, "the rest": 22}, "shares_of_the_highest_filled_state_percent": {"S 3p": 85, "Bi 6s": 13, "the rest": 2}, "shares_of_the_lowest_empty_state_percent": {"S 3p": 44, "Sn 5s": 30, "the rest": 26}}, "structure": {"cell": {"a": 8.053, "c": 23.528}, "sites": [["Rb", "9d", 0.5, 0, 0.5], ["Bi", "9e", 0.5, 0, 0], ["Sn", "3a", 0, 0, 0], ["S", "6c", 0, 0, 0.2656], ["S", "18h", 0.1533, 0.8467, 0.063]], "relaxed_in": "r²SCAN+rVV10", "starting_structure": "a calculated one from the Alexandria database"}, "ground_state": {"method": "r²SCAN+rVV10", "program": "our DFT code", "energy_above_hull_meV_per_atom": 16, "magnetic_order": "none"}, "notes_on_the_results": {"notes": ["Part of Bi 6p lies far down, among the s bands, which pull its lower mark down to −11.8 eV, and can pull its centre too, which comes out at −3.96 eV, so neither is given as a value.", "Part of Sn 5p lies far down, among the s bands, which pull its lower mark down to −12.6 eV, and can pull its centre too, which comes out at −5.81 eV, so neither is given as a value.", "The highest energy at which Rb 4p holds most of the states is −10.16 eV, and the next band begins 0.05 eV above that.", "The remaining notes are on the crystal's structure and ground state.", "Spin–orbit coupling narrows the gap in r²SCAN+rVV10 little, if at all. In our tests on such compounds of Pb, Bi or Po, that gap was typically 20 to 30% narrower than HSE06's, which may itself be too wide."]}, "run_times": {"this_property": ["Our DFT code, r²SCAN+rVV10 single point with density of states (15 atoms, 4×4×4 k-mesh, 9×9×9 k-mesh for the density of states): 33 s on 16 vCPUs (Intel Xeon)."]}}